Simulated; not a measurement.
{"title": "Hydrogen abstraction by a radical, on hydroxylated α-Al₂O₃(0001), with 15.3 bridging OH per nm²: first AlEt₃ monomer binds at O–H and loses Et as C₂H₆; and in this step the radical O takes a hydrogen from the grafted group's Et", "sort": "hydrogen abstraction by a radical", "process": "Steps of this sort occur in a plasma's half-cycle of atomic layer deposition. These molecules and this surface are one of many combinations that were calculated for comparison, and need not be a working process.", "equation": "O–AlEt₂* + O → O–AlEt(CH₂CH₂)* + OH", "notation": "A star marks what is bound to the surface. The atoms before a grafted atom count the surface's hydrogens that its ligands have taken, and it may be bonded to more. Et is ethyl.", "surface": "hydroxylated α-Al₂O₃(0001), with 15.3 bridging OH per nm², carrying the product of O–H* + AlEt₃ → O–AlEt₂* + C₂H₆. Its Al atom is bonded to one O and one OH of the face's own", "molecules": ["AlEt₃, triethylaluminium", "O, oxygen atom"], "series": [{"series": "on several surfaces: first AlEt₃ monomer binds at X–H and loses Et as C₂H₆; and in this step the radical O takes a hydrogen from the grafted group's Et", "what_changes": "the surface", "here": "hydroxylated α-Al₂O₃(0001), with 15.3 bridging OH per nm²"}, {"series": "on hydroxylated α-Al₂O₃(0001), with 15.3 bridging OH per nm²: first AlL₃ binds at O–H and loses L as HL; and in this step the radical O takes a hydrogen from the grafted group's L", "what_changes": "the ligand L", "here": "Et"}], "method": {"slab": "The slab was cut from the bulk crystal, with 4 Al–O₃–Al layers, of which the lowest is held. Each outer Al was replaced by three H. Its back is bare and relaxed. The cell has r²SCAN+rVV10's own lattice constants. For this record DFT relaxed all but the 35 held atoms of the slab's 168 (Al₅₀C₄H₃₀O₈₄), in a periodic cell of 12.58 by 12.58 Å at 120° (1.37 nm²) that is 25 Å high. Any DFT that went into making the slab beforehand, as for its lattice constants, was done in our DFT code, another plane-wave PAW code.", "dft": "Plane-wave PAW DFT in VASP 6.6.1, with a cutoff of 500 eV, the Γ point alone, Gaussian smearing of 0.01 eV and a dipole correction. Each gas is one molecule in a box, at the same cutoff. The PAW datasets are VASP's Al, C_GW_new, H_GW and O_GW_new, whose projectors are applied in real space on slabs. Structures were converged on r²SCAN+rVV10's own forces, to 0.03 eV/Å unless a doubt says otherwise, by our optimiser, in which a learned potential only chooses the next point, or for some of this step's minima by a preconditioned L-BFGS on DFT's forces alone. Each energy is then a single point from a fresh start, with its total moment held at a whole number. Where a closed shell on a slab had orbitals that polarise easily, or a narrow gap, a start with opposed moments was tried too, and a triplet if that won, if the gap was narrow or, in r²SCAN+rVV10, if one atom had filled and empty levels close together. A molecule with a small gap was tried at other total moments. Other methods began from r²SCAN+rVV10's moments, and on a slab kept an open shell's total. The lowest state is given, and that search can miss a lower one. The values in HSE06-D3(BJ), rev-vdW-DF2 and RPBE are such single points on r²SCAN+rVV10's structures, and not those methods' own minima or saddles. RPBE has no dispersion term, so can put a state that dispersion binds, as it does a large adsorbed molecule, far too high. Short launches in RPBE start each run, seed its spins, and print the charges of r²SCAN+rVV10's orbitals, which they then hold still. Their energies and forces, of which VASP can warn, aren't used.", "search": "The radical was set down by rule at the 2 most open sites, and the path was sought in DFT from there, with no wider search. Another path, or another reaction altogether, may exist.", "zero_point_terms": "They are harmonic, from the vibrations of 8 atoms at and around the reacting bonds, with all the others held. Each is for r²SCAN+rVV10's own states, and needn't suit a method whose value is between others. DFT's are from central differences of 0.03 Å, which soften the turning of an X–H, so that a free H₂'s or HF's reads up to about 200i cm⁻¹. "}, "known_errors": ["This sort of step hasn't been checked against measurements. Where 17 of our saddles' energies from the gas were set against experiments, mostly for small molecules on silicon and metals, r²SCAN+rVV10 was off by 0.38 eV on average (70% of their mean size), and too low in 16. On the same structures the error was 0.30 eV (55%) in rev-vdW-DF2, 0.28 eV (51%) in RPBE. These checks, and any counts of repeated searches, are from calculations in our DFT code, another code. On our DFT code's structures for 81 cases, VASP's barriers and energies differed from that code's by a mean 0.016 eV in r²SCAN+rVV10 (1.4% of their mean size), by 0.009 eV or less in HSE06-D3(BJ) and RPBE (under 1%), and by 0.031 eV in rev-vdW-DF2 (3%). In the 38 quickest of 64 cases that were repeated whole, r²SCAN+rVV10's values differed by a median 0.013 eV (1%). But three of those searches ended with another path or site, and had values up to fourfold, or 1.5 eV, apart.", "In our DFT code, a finer k-mesh moved barriers and reaction energies by under 0.01 eV on average (under 1%), and by 0.17 eV at most.", "Energies are electronic ones, extrapolated to no smearing, with no zero-point, thermal or entropy terms and no spin–orbit coupling. They hold for this slab and coverage, and the slab's size wasn't varied for this case."], "doubts": ["Some of these results are doubtful; see the notes after them."], "reacting_bonds": {"site_and_mechanism": "from a CH₃ bonded to one C", "bonds_to_form": ["O169–H166"], "bonds_to_break": ["C162–H166"]}, "outcome": "No barrier was found along this path. DFT followed it downhill to the reacted state. It starts 0.14 eV below the reactants apart, with the gas's nearest atom 2.2 Å from one of the surface's.", "values": [{"quantity": "barrier from the path's start to its end", "definition": "No saddle was found, in r²SCAN+rVV10. The other methods didn't test that.", "eV": null, "withheld_because": ["Relaxed again in a lower electronic state, the path's end reacted further, so it isn't the equation's product."]}, {"quantity": "largest rise, with further reactions", "definition": "Each method's own largest rise from one state to a later one, between the reactants and the products, among the states that it calculated. In r²SCAN+rVV10 it's from the path's end to the products apart. It isn't that of the equation as written, since other bonds have changed too (in the path's end, C162–O169 formed).", "eV": null, "withheld_because": ["Relaxed again in a lower electronic state, the path's end reacted further, so it isn't the equation's product."]}, {"quantity": "reaction energy", "definition": "The energy of the products apart less that of the reactants apart. It's negative where the step releases energy. The surface after was relaxed from this path's end, and may not be in its lowest form.", "eV": {"r²SCAN+rVV10": -0.51, "HSE06-D3(BJ)": -0.32, "rev-vdW-DF2": -0.51, "RPBE": -0.48}, "agreement": "The slab's 3 methods with dispersion agree on the sign, and span 0.19 eV, or 37% of r²SCAN+rVV10's value. RPBE, without dispersion, has the same sign as r²SCAN+rVV10.", "zero_point_term_to_add_eV": {"r²SCAN+rVV10": -0.15}}, {"quantity": "reaction energy before anything leaves, with further reactions", "definition": "The energy of the path's end less that of the reactants apart. It isn't that of the equation as written, since other bonds have changed too (in the path's end, C162–O169 formed).", "eV": null, "withheld_because": ["Relaxed again in a lower electronic state, the path's end reacted further, so it isn't the equation's product."]}, {"quantity": "desorption energy of what leaves, with further reactions", "definition": "The energy of the products apart less that of the path's end. It includes the surface's relaxation afterwards, and no barrier to it was searched for. It isn't that of the equation as written, since other bonds have changed too (in the path's end, C162–O169 formed).", "eV": null, "withheld_because": ["Relaxed again in a lower electronic state, the path's end reacted further, so it isn't the equation's product."]}], "notes": ["A separate search over sites and conformers found no product of this equation alone that lies more than 0.05 eV below this path's.", "HSE06-D3(BJ)'s exact exchange is on VASP's coarser grid (PRECFOCK = Fast). "], "states": {"about": "All of these are r²SCAN+rVV10's, unless a key names another method. An atom's number is its place in the cell, and a bonded neighbour is any atom within about 1.3 times the sum of the covalent radii, which at a saddle can be a mere contact. Energies count from the surface before the step, with any arriving gas far away. Stiff vibrations are the harmonic ones above 1300 cm⁻¹, of the atoms around the reacting bonds alone. An atom's moment is that within its Voronoi cell. A slab's gap and edges are those of the whole thin slab at its k-points, surface states and underside included, so they aren't the material's own. Where a molecule has no bound empty level, its LUMO is a state of its box. The dipole is the whole cell's, and is positive where its positive end is on top. Bader's charges are from VASP's smooth valence density, in basins that critic2 found, and in tests lay up to 0.23 e from those of our DFT code (about 6% of Si's, and 10% of H's). ", "in_order": [{"state": "the surface before the step", "is": "a minimum", "lengths_Å": {"C162–H166": 1.1}, "bonded_neighbours_Å": {"C162": "H165 1.10, H166 1.10, H164 1.10, C163 1.54", "H166": "C162 1.10"}, "bader_charges_e": {"C162": 0.04, "H166": -0.04}, "gap_eV": {"r²SCAN+rVV10": 4.54, "HSE06-D3(BJ)": 5.08}, "band_edges_from_the_vacuum_eV": {"r²SCAN+rVV10": {"highest_filled": -5.44, "lowest_empty": -0.9}, "HSE06-D3(BJ)": {"highest_filled": -6.02, "lowest_empty": -0.94}}, "dipole_e_Å": 0.4}, {"state": "the arriving gas", "is": "an atom of O", "bonded_neighbours_Å": {"O169": "none"}, "bader_charges_e": {"O169": 0.0}, "moments_muB": {"molecule": 2.0, "O169": 2.0}}, {"state": "the path's start", "is": "no minimum, but the point from which DFT's free relaxation began, as a rule placed it", "energy_eV": -0.14, "lengths_Å": {"O169–H166": 2.22, "C162–H166": 1.11}}, {"state": "the path's end", "is": "a minimum", "lengths_Å": {"O169–H166": 0.98, "C162–H166": 2.01}, "bonded_neighbours_Å": {"C162": "H164 1.09, H165 1.10, O169 1.44, C163 1.52", "H166": "O169 0.98", "O169": "H166 0.98, C162 1.44"}, "bader_charges_e": {"C162": 0.52, "H166": 0.65, "O169": -1.22}, "gap_eV": {"r²SCAN+rVV10": 4.51, "HSE06-D3(BJ)": 5.02}, "dipole_e_Å": 0.48, "other_bonds_since_the_reactants": "C162–O169 formed"}, {"state": "the surface after the step", "is": "a minimum", "stiff_vibrations_per_cm": [1414, 1464, 2937, 3014, 3114, 3212], "bonded_neighbours_Å": {"C162": "H165 1.08, H164 1.09, C163 1.46"}, "bader_charges_e": {"C162": -0.14}, "moments_muB": {"cell": 1.0, "C162": 0.55}, "gap_eV": {"r²SCAN+rVV10": 2.3, "HSE06-D3(BJ)": 2.98}, "band_edges_from_the_vacuum_eV": {"r²SCAN+rVV10": {"highest_filled": -3.91, "lowest_empty": -1.61}, "HSE06-D3(BJ)": {"highest_filled": -4.38, "lowest_empty": -1.4}}, "dipole_e_Å": 0.39}, {"state": "the leaving gas", "is": "a molecule of HO", "lengths_Å": {"O169–H166": 0.97}, "stiff_vibrations_per_cm": [3689], "bonded_neighbours_Å": {"H166": "O169 0.97", "O169": "H166 0.97"}, "bader_charges_e": {"H166": 0.6, "O169": -0.6}, "moments_muB": {"molecule": 1.0, "O169": 0.95}, "homo_lumo_gap_eV": {"r²SCAN+rVV10": 2.33, "HSE06-D3(BJ)": 4.09}}]}, "structures": {"about": "Positions in Å of the reacting groups and the atoms that hold them, with the vacuum along +z. The slab is periodic in its plane, so two bonded atoms may be printed a cell apart. The minima and saddles are r²SCAN+rVV10's.", "the path's start": "C162 3.51 7.90 15.88; C163 3.83 6.51 15.33; H164 3.53 8.67 15.10; H165 2.52 7.94 16.34; H166 4.23 8.22 16.67; O169 5.47 9.17 18.25", "the path's end": "C162 4.50 7.48 15.88; C163 4.02 6.15 15.33; H164 3.67 8.10 16.23; H165 5.17 7.34 16.74; H166 5.92 7.80 14.50; O169 5.18 8.29 14.91"}, "notes_on_the_results": {"doubts": ["By the path's end, C162–O169 formed too. The equation doesn't show that, and the energies include it.", "A lower electronic state turned up at the path's end, and was relaxed there. The path itself was followed in a higher one.", "The total spin changes between the path's start and the path's end. The crossing between the spin states wasn't calculated, and may lie higher or slow the step."]}, "run_times": ["search for the lowest product with the learned potential PET-MAD and D3(BJ), 2 runs (169 to 176 atoms): 529 to 708 s each on 16 vCPUs (AMD EPYC).", "first guesses at the step's saddles with the learned potential PET-MAD and D3(BJ) (176 atoms): 779 s on 16 vCPUs (AMD EPYC).", "relaxations with a learned potential, and not DFT (168 atoms): 60 s on one shared H100.", "checks of the proposed structures with the learned potential PET-MAD and D3(BJ) (176 atoms): 44 s on 8 vCPUs (AMD EPYC).", "r²SCAN+rVV10 relaxation in VASP, with the learned potential PET-MAD choosing the steps (154 atoms): 700 s on 16 vCPUs (AMD EPYC).", "r²SCAN+rVV10 single point in VASP, after a rough start in RPBE, 15 runs (154 to 169 atoms): 286 to 6,661 s each on 32 vCPUs (AMD EPYC, Intel Xeon).", "r²SCAN+rVV10 relaxation of a molecule in VASP, with the learned potential PET-MAD choosing the steps, 3 runs (1 to 22 atoms): 120 to 2,821 s each on 8 vCPUs (AMD EPYC).", "r²SCAN+rVV10 single point of a molecule in VASP, after a rough start in RPBE, 3 runs (1 to 22 atoms): 206 to 421 s each on 8 vCPUs (AMD EPYC).", "r²SCAN+rVV10 relaxation in VASP, with the learned potential PET-MAD choosing the steps, 6 runs (168 atoms): 228 to 671 s each on 32 vCPUs (AMD EPYC, Intel Xeon).", "relaxations with the learned potential PET-MAD and D3(BJ) (168 atoms): 318 s on 16 vCPUs (AMD EPYC).", "r²SCAN+rVV10 search for saddles and their ends in VASP, with the learned potential PET-MAD choosing the steps, 2 runs (169 atoms): 48,997 to 77,052 s each on 32 vCPUs (AMD EPYC, Intel Xeon).", "r²SCAN+rVV10 relaxation in VASP, by a preconditioned L-BFGS, 7 runs (167 to 169 atoms): 3,468 to 18,077 s each on 32 vCPUs (AMD EPYC, Intel Xeon).", "r²SCAN+rVV10 relaxation of a molecule in VASP, by a preconditioned L-BFGS (2 atoms): 219 s on 8 vCPUs (AMD EPYC).", "rev-vdW-DF2 single point of a molecule in VASP, after a rough start in RPBE, 2 runs (1 to 2 atoms): 160 to 205 s each on 8 vCPUs (AMD EPYC).", "RPBE single point of a molecule in VASP, after a rough start in RPBE, 2 runs (1 to 2 atoms): 65 to 118 s each on 8 vCPUs (AMD EPYC).", "HSE06-D3(BJ) single point of a molecule in VASP, after a rough start in RPBE, 2 runs (1 to 2 atoms): 60 to 144 s each on 8 vCPUs (AMD EPYC).", "rev-vdW-DF2 single point in VASP, after a rough start in RPBE, 3 runs (167 to 169 atoms): 362 to 594 s each on 16 vCPUs (AMD EPYC, Intel Xeon).", "RPBE single point in VASP, after a rough start in RPBE, 3 runs (167 to 169 atoms): 265 to 550 s each on 16 vCPUs (AMD EPYC, Intel Xeon).", "HSE06-D3(BJ) single point in VASP, after a rough start in RPBE, 3 runs (167 to 169 atoms): 1,039 to 1,514 s each on 32 vCPUs (AMD EPYC, Intel Xeon).", "r²SCAN+rVV10 force constants by finite differences in VASP, 3 runs (167 to 169 atoms): 5,054 to 6,921 s each on 32 vCPUs (AMD EPYC).", "r²SCAN+rVV10 force constants by finite differences in VASP, 2 runs (1 to 2 atoms): 680 to 708 s each on 8 vCPUs (AMD EPYC)."]}